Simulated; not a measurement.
{"formula": "Zr3Ti2Si3", "space_group": "P6_3/mcm", "property": "orbital make-up of the electronic states", "method": {"name": "r²SCAN, with Löwdin's projections of the states", "program": "our DFT code", "known_error": "In our tests on 61 crystals, our DFT code and VASP agreed within 0.05 eV on a centre and 1 point on a share nine times in ten, but another choice of orbitals often changes a share by 10 to 60% of itself, and typically moves a centre by 0.1 eV, or by 0.3 for an early metal's d and 0.7 for a metal's p."}, "notes": ["Our DFT code projects the states on free atoms' orbitals, made orthogonal by Löwdin's method, and our own script averages over energy, so counts and shares are approximate.", "A shell's centre is the mean energy of the middle 80% of its filled states, over all its element's atoms, and its marks are the means around their 10% and 90% points. Its count includes its share of the bonds, so a formally empty shell has one too.", "Energies are from the Fermi level, and states are counted down to −17 eV. A shell may have gaps between its marks, so its centre is a mean and needn't be a level. Weight in a distant band can pull a mark far out, and the centre too.", "Densities of states are of both spins, and are converged to about 5%, except beside narrow peaks and in dips. Those at the Fermi level are averaged over about 0.1 eV, so beside a steep edge they take in its tail.", "The rest of the states lies in shells that aren't named, such as most elements' outer s, or in no orbital, as between the atoms. Most metals' empty p shells aren't projected on, so their neighbours' counts and shares take in part of that weight."], "caution": "The crystal's structure or ground state is in some doubt; see the notes after the results.", "structure": {"cell": {"a": 7.792, "c": 5.332}, "sites": [["Zr", "6g", 0.2525, 0, 0.25], ["Ti", "4d", "1/3", "2/3", 0], ["Si", "6g", 0.6025, 0, 0.25]], "relaxed_in": "r²SCAN", "starting_structure": "a calculated one from the Materials Project"}, "values": {"filled_shells": {"Zr 4d": {"electrons_per_atom": 3.1, "centre_eV": -2.02, "lower_mark_eV": -5.6, "upper_mark_eV": -0.6}, "Ti 3d": {"electrons_per_atom": 2.9, "centre_eV": -1.61, "lower_mark_eV": -4.6, "upper_mark_eV": -0.4}, "Si 3p": {"electrons_per_atom": 3.1, "centre_eV": -2.93, "lower_mark_eV": -5.0, "upper_mark_eV": -1.4}}, "states_at_the_fermi_level_per_eV_per_atom": 0.4, "mean_states_per_eV_per_atom_in_ranges_from_the_fermi_level": {"−1.5 to 0 eV": 0.74, "−0.3 to 0 eV": 0.38, "0 to 0.3 eV": 0.55, "0 to 1.5 eV": 0.7}, "shares_at_the_fermi_level_percent": {"Ti 3d": 48, "Zr 4d": 40, "Si 3p": 5, "the rest": 6}, "states_at_the_fermi_level_per_eV_per_atom_of_its_element": {"Zr 4d": 0.43, "Ti 3d": 0.78, "Si 3p": 0.055}}, "ground_state": {"method": "r²SCAN", "program": "our DFT code", "energy_above_hull_meV_per_atom": 0, "magnetic_order": "antiferromagnetic"}, "notes_on_the_results": {"notes": ["Within 1.5 eV of the Fermi level the density of states, per eV and atom and averaged over about 0.1 eV, is highest (1.13) at −1.05 eV. It stays above half of that from −2.93 to −0.48 eV, which reaches beyond those 1.5 eV. Within 1.5 eV of the Fermi level it is lowest (0.36) at −0.10 eV.", "The remaining notes are on the crystal's structure and ground state.", "Only some starts reach its moments, and DFT often gives such a metal moments that the real one lacks, so this one's may not be real."]}, "run_times": {"this_property": ["Our DFT code, r²SCAN single point with density of states (32 atoms, 144 k-points, 700-point k-mesh for the density of states, spin-polarised): 3.8 min on 16 vCPUs (Intel Xeon)."]}}